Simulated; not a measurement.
{"formula": "SrPd4SnAs2", "space_group": "P4/mmm", "property": "electric field gradients and quadrupole couplings", "method": {"name": "r²SCAN", "program": "dft", "known_error": "In our tests on 74 crystals, 83 quadrupole couplings of various elements lay typically 10% from the measured ones, and within 25% four times in five, though small ones can be far off."}, "notes": ["The gradients are for atoms at rest. Vzz is the tensor's principal value of largest size. A coupling is the size of eQVzz/h, for the isotope's tabulated quadrupole moment Q (Stone, IAEA, INDC(NDS)-0833, 2021).", "Spin–orbit coupling is left out, which can move the gradients at and beside Sn. In our tests it moved some heavy elements' by next to nothing, and Bi's in Bi₂Se₃ by over half."], "caution": "Some of these results are doubtful; see the notes after them.", "structure": {"cell": {"a": 4.399, "c": 8.106}, "sites": [["Sr", "1a", 0, 0, 0], ["Pd", "4i", 0, 0.5, 0.3103], ["Sn", "1b", 0, 0, 0.5], ["As", "2h", 0.5, 0.5, 0.1563]], "relaxed_in": "r²SCAN", "starting_structure": "a calculated one from the Alexandria database"}, "values": {"sites": {"Sr": {"Vzz_1e21_V_per_m2": -2.07, "asymmetry": 0.0, "isotope": "87Sr", "quadrupole_coupling_size_MHz": 15.3, "highest_NQR_line_MHz": 2.54}, "Pd": {"Vzz_1e21_V_per_m2": null}, "Sn": {"Vzz_1e21_V_per_m2": 2.58, "asymmetry": 0.0}, "As": {"Vzz_1e21_V_per_m2": 14.5, "asymmetry": 0.0, "Vzz_axis": "along c (towards a neighbouring As)", "isotope": "75As", "quadrupole_coupling_size_MHz": 109, "highest_NQR_line_MHz": 54.7}}}, "ground_state": {"method": "r²SCAN", "program": "dft", "energy_above_hull_meV_per_atom": 51, "magnetic_order": "none"}, "notes_on_the_results": {"notes": ["In 10²¹ V/m², Vzz comes out as −4.35 (asymmetry 0.56) at Pd. That isn't given as a value, since it's what is left of large parts that cancel, on which our codes have disagreed.", "By Löwdin's projections, As's p orbital along the axis of Vzz holds 1.02 electrons, and the two across it 1.29 each on average. These counts move charge from anions to cations, so they compare only between sites with like neighbours, and to about 0.03 electron. In our tests such counts followed large changes of a gradient, but not always those of about 10%.", "At Sr and Sn, a coarser mesh of k-points may change the gradient by up to a quarter, or by 0.04 × 10²¹ V/m² where it is small."]}, "run_times": {"this_property": ["r²SCAN single point with electric field gradients (8 atoms, 2,366 k-points): 13 s on 16 vCPUs (AMD EPYC).", "r²SCAN single point with electric field gradients (8 atoms, 1,210 k-points): 20 s on 4 vCPUs (AMD EPYC).", "r²SCAN single point (8 atoms, 576 k-points): 22 s on 4 vCPUs (AMD EPYC).", "Together these used 6.3 vCPU-minutes."]}}